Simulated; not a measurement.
{"formula": "HfPdZn4", "space_group": "P6/mmm", "property": "Bader charges", "method": {"name": "r²SCAN, with Bader's analysis of the density", "program": "our DFT code", "known_error": "In our tests on over 100 crystals, our DFT code's and VASP's mean charges of an element differed by 0.01 e in the median, and by about 0.3 e at most, in perchlorates, where our DFT code's match a calculation with all the electrons."}, "notes": ["A Bader charge is not an oxidation state: in a salt it's usually smaller, and in an alloy it also counts how the atoms share the space.", "Our own script averages the atoms' charges, and gives any maximum of the density on a bond between two like atoms of a non-metal or metalloid to those atoms.", "Electrons between the atoms, as in an electride, count as an atom's unless the density has a maximum there.", "The values leave out spin–orbit coupling."], "structure": {"cell": {"a": 4.282, "c": 5.731}, "sites": [["Hf", "1a", 0, 0, 0], ["Pd", "1b", 0, 0, 0.5], ["Zn", "4h", "1/3", "2/3", 0.2637]], "relaxed_in": "r²SCAN", "starting_structure": "a calculated one from the Alexandria database"}, "values": {"mean_charges_e": {"Hf": 1.54, "Pd": -0.8, "Zn": -0.18}, "mean_basin_volumes_Å3": {"Hf": 14.5, "Pd": 18.6, "Zn": 14.5}}, "ground_state": {"method": "r²SCAN", "program": "our DFT code", "energy_above_hull_meV_per_atom": 27, "magnetic_order": "none"}, "run_times": {"this_property": ["Our DFT code, r²SCAN single point with Bader charges (6 atoms, 1,296 k-points): 19 s on 4 vCPUs (AMD EPYC)."]}}